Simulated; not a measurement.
{"formula": "BiZnO3", "space_group": "P-1", "property": "orbital make-up of the electronic states", "method": {"name": "r²SCAN, with Löwdin's projections of the states", "program": "our DFT code", "known_error": "In our tests on 61 crystals, our DFT code and VASP agreed within 0.05 eV on a centre and 1 point on a share nine times in ten, but another choice of orbitals often changes a share by 10 to 60% of itself, and typically moves a centre by 0.1 eV, or by 0.3 for an early metal's d and 0.7 for a metal's p."}, "notes": ["Our DFT code projects the states on free atoms' orbitals, made orthogonal by Löwdin's method, and our own script averages over energy, so counts and shares are approximate.", "A shell's centre is the mean energy of the middle 80% of its filled states, over all its element's atoms, and its marks are the means around their 10% and 90% points. Its count includes its share of the bonds, so a formally empty shell has one too.", "What a shell has below the lowest energy that is counted, as in the 2s bands of N, O and F, is left out, so its count can be short.", "In our tests against measurement (in arXiv:1505.05245 and arXiv:2007.11150), r²SCAN put the d states of Zn and Cd 1.6 to 3.2 eV too high.", "Energies are from the valence-band top, and states are counted down to −12 eV, or −17 for Bi 6s and Zn 3d. A shell may have gaps between its marks, so its centre is a mean and needn't be a level. Weight in a distant band can pull a mark far out, and the centre too.", "The shares of the highest filled and the lowest empty state are means over any states that are degenerate with them. Those within 0.3 eV can differ, since a flatter band nearby can outweigh that state.", "The rest of the states lies in shells that aren't named, such as most elements' outer s, or in no orbital, as between the atoms. Most metals' empty p shells aren't projected on, so their neighbours' counts and shares take in part of that weight.", "These states are calculated without spin–orbit coupling, which would split Bi 6p.", "The remaining notes are on the crystal's structure and ground state.", "The gap of an oxide of Zn, Cd, In or tetravalent Sn in r²SCAN is often half the real one."], "values": {"filled_shells": {"Bi 6s": {"electrons_per_atom": 1.4, "centre_eV": -8.88, "lower_mark_eV": -10.3, "upper_mark_eV": -2.2}, "Bi 6p": {"electrons_per_atom": 1.2, "centre_eV": -4.17, "lower_mark_eV": -6.0, "upper_mark_eV": -1.8}, "Zn 3d": {"electrons_per_atom": 9.9, "centre_eV": -4.82, "lower_mark_eV": -5.8, "upper_mark_eV": -2.9}, "O 2p": {"electrons_per_atom": 5.1, "centre_eV": -2.87, "lower_mark_eV": -6.0, "upper_mark_eV": -0.8}}, "shares_within_0.3_eV_of_the_valence_band_top_percent": {"O 2p": 77, "Zn 3d": 9, "Bi 6s": 9, "Bi 6p": 3, "the rest": 2}, "shares_within_0.3_eV_of_the_conduction_band_bottom_percent": {"O 2p": 60, "Bi 6s": 27, "Bi 6p": 4, "Zn 3d": 1, "the rest": 7}, "shares_of_the_highest_filled_state_percent": {"O 2p": 78, "Zn 3d": 13, "Bi 6s": 6, "Bi 6p": 2, "the rest": 2}, "shares_of_the_lowest_empty_state_percent": {"O 2p": 57, "Bi 6s": 26, "Bi 6p": 6, "Zn 3d": 1, "the rest": 10}}, "structure": {"cell": {"a": 5.495, "b": 5.685, "c": 7.997, "alpha": 91.88, "beta": 90.45, "gamma": 93.77}, "sites": [["Bi", "2i", 0.0096, 0.4442, 0.2133], ["Bi", "2i", 0.4919, 0.9465, 0.2765], ["Zn", "1a", 0, 0, 0], ["Zn", "1b", 0, 0, 0.5], ["Zn", "1e", 0.5, 0.5, 0], ["Zn", "1h", 0.5, 0.5, 0.5], ["O", "2i", 0.1114, 0.9082, 0.7275], ["O", "2i", 0.1657, 0.6957, 0.0391], ["O", "2i", 0.1938, 0.6559, 0.3975], ["O", "2i", 0.2814, 0.2384, 0.0989], ["O", "2i", 0.3395, 0.4503, 0.7558], ["O", "2i", 0.3434, 0.1665, 0.4741]], "relaxed_in": "r²SCAN", "starting_structure": "a calculated one from the Alexandria database"}, "ground_state": {"method": "r²SCAN", "program": "our DFT code", "energy_above_hull_meV_per_atom": 70, "magnetic_order": "none"}, "run_times": {"this_property": ["Our DFT code, r²SCAN single point with density of states (20 atoms, 100 k-points, 700-point k-mesh for the density of states): 58 s on 16 vCPUs (AMD EPYC)."]}}